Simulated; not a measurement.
{"material": "amorphous Sr₀.₆Ti₀.₄O₁.₀₂N₀.₂₅ on 4H-SiC", "family": "amorphous insulators on GaN and silicon carbide", "design": {"channel": "4H-SiC", "host": "Sr", "guest": "Ti", "share": 0.4, "nitrogen": 0.2}, "what": "one cell of amorphous Sr₀.₆Ti₀.₄O₁.₀₂N₀.₂₅", "formula": "Sr27Ti18N12O45", "method": "Quenched from the melt with the learned potential PET-MAD, which also gave the vibrations, and relaxed with its cell in r²SCAN (our DFT code). The gap with vibrations is from one snapshot, so its difference from the gap at rest is noisy. A gap is at Γ. It passes over one filled level for every 20 anions, and up to as many empty ones that are spread over fewer than ten atoms. The optical permittivity is from r²SCAN in VASP.", "check_against_measurements": {"summary": "Barriers for holes were compared with 18 photoemission values from three groups, mostly of simple oxides on GaN. A change of insulator within one group's values was 0.63 eV off, against 1.03 eV for predicting no change, but among the metal oxides alone it was hardly better than predicting no change. Barriers for electrons failed the same check (1.6 eV off, no better than no change), and oxynitrides, the interface's own dipole and the other properties are unchecked.", "properties": {"barrier for holes": {"bar": "missed, with an error in a change of 0.63 eV, where 0.5 was allowed and predicting no change gives 1.03", "least_change_taken_as_resolved": "0.65 eV"}}, "failed": {"barrier for electrons": "an error in a change of 1.63 eV, against a bar of 0.50 and 1.60 for predicting no change"}}, "known_limit": "Against 12 measured cases on GaN and SiC, ten of this method's conduction edges were within about 0.8 eV, as often high as low. MgO's was about 3 eV too low, and that of an oxide of Al and Ti 1.5 eV too high. So a change in the barrier for electrons between insulators was no better than predicting none.", "caveats": ["By our own rule, a cell is partly crystallised if its cations' strongest Bragg peak is over half a perfect crystal's. Glassy ones have 0.15 to 0.4 of it, and some lie between.", "The hybrid's gaps of these glasses can miss those of real films by about 2 eV either way. Silica's is 9.9 eV against a measured 8.9 (Afanas'ev and Stesmans, 2000), and MgO's barriers on GaN are 2.3 eV for holes and 0.1 for electrons, against a measured 1.2 and 2.8 (Supardan and colleagues, 2019)."], "quench_ps": 13.8, "partly_crystallised": false, "density_g_cm3": 4.03, "optical_permittivity_zz": 3.896, "gap_ev": {"r2scan": 2.994, "hse06": 3.795, "dielectric_dependent_pbe0": 4.579, "dielectric_dependent_pbe0_with_vibrations": 4.323}, "cations": {"Sr": {"anions_around": 6.037, "median_bond_angstrom": 2.575}, "Ti": {"anions_around": 4.444, "median_bond_angstrom": 1.877}}, "largest_force_left_ev_angstrom": 0.109, "structure_from_learned_potential": {"lattice_angstrom": [[11.952, 0.0, 0.0], [0.0, 11.952, 0.0], [0.0, 0.0, 11.952]], "sites_fractional": [["O", 0.5044, 0.3578, 0.9958], ["O", 0.9606, 0.8273, 0.7022], ["Ti", 0.1246, 0.094, 0.5843], ["O", 0.4629, 0.3167, 0.2725], ["Sr", 0.8205, 0.4931, 0.7167], ["Ti", 0.5372, 0.3937, 0.1553], ["N", 0.9872, 0.0498, 0.655], ["Sr", 0.8865, 0.1419, 0.2323], ["O", 0.7853, 0.7176, 0.785], ["N", 0.8415, 0.1264, 0.8307], ["Sr", 0.0327, 0.8915, 0.3523], ["O", 0.1143, 0.7315, 0.4592], ["Ti", 0.5856, 0.4232, 0.8791], ["Ti", 0.927, 0.7385, 0.8342], ["N", 0.2945, 0.6769, 0.2782], ["Sr", 0.0987, 0.3563, 0.2003], ["Sr", 0.0512, 0.4276, 0.8842], ["Sr", 0.5235, 0.724, 0.5215], ["N", 0.2925, 0.2174, 0.3659], ["Sr", 0.6786, 0.674, 0.0847], ["Ti", 0.1551, 0.1376, 0.373], ["Ti", 0.9725, 0.1725, 0.7534], ["Ti", 0.3644, 0.2056, 0.2274], ["Sr", 0.3632, 0.9653, 0.6008], ["O", 0.014, 0.513, 0.0669], ["O", 0.5008, 0.8751, 0.7425], ["O", 0.9032, 0.516, 0.5291], ["O", 0.6769, 0.8492, 0.2159], ["N", 0.6008, 0.5245, 0.1924], ["N", 0.0778, 0.1088, 0.8528], ["Ti", 0.4507, 0.6087, 0.2193], ["N", 0.3596, 0.366, 0.5773], ["O", 0.9644, 0.2738, 0.0276], ["Sr", 0.8744, 0.3092, 0.4795], ["N", 0.2391, 0.428, 0.7879], ["O", 0.1379, 0.4587, 0.3659], ["O", 0.5813, 0.1122, 0.8192], ["O", 0.2618, 0.8739, 0.1114], ["O", 0.5845, 0.9288, 0.9804], ["N", 0.173, 0.0129, 0.4638], ["Ti", 0.2585, 0.6925, 0.4351], ["Sr", 0.3479, 0.525, 0.9617], ["Sr", 0.581, 0.1595, 0.0334], ["Sr", 0.1455, 0.7106, 0.6668], ["O", 0.0582, 0.7339, 0.1931], ["O", 0.3436, 0.6475, 0.7732], ["O", 0.9917, 0.6078, 0.7937], ["Ti", 0.3366, 0.4975, 0.6976], ["O", 0.7293, 0.1854, 0.6238], ["Sr", 0.9909, 0.5894, 0.3608], ["Sr", 0.157, 0.0458, 0.0646], ["O", 0.2667, 0.2236, 0.1116], ["O", 0.6801, 0.8458, 0.4944], ["O", 0.4675, 0.0953, 0.2017], ["Ti", 0.0579, 0.9507, 0.7747], ["O", 0.8501, 0.6039, 0.1911], ["O", 0.6538, 0.2922, 0.1658], ["O", 0.0534, 0.845, 0.89], ["Sr", 0.7954, 0.0001, 0.587], ["Sr", 0.3345, 0.4466, 0.3782], ["O", 0.4909, 0.6021, 0.3736], ["O", 0.3723, 0.0171, 0.8974], ["O", 0.4743, 0.7043, 0.1025], ["Sr", 0.4709, 0.8968, 0.1586], ["O", 0.8796, 0.7311, 0.9965], ["O", 0.1918, 0.9129, 0.7176], ["Ti", 0.7503, 0.8713, 0.3552], ["O", 0.3422, 0.8012, 0.4936], ["Sr", 0.2741, 0.8169, 0.8974], ["Ti", 0.9607, 0.6491, 0.1017], ["O", 0.3831, 0.4848, 0.1614], ["Ti", 0.512, 0.977, 0.8549], ["O", 0.2689, 0.5801, 0.5537], ["O", 0.2669, 0.1438, 0.6457], ["O", 0.8681, 0.773, 0.3817], ["Ti", 0.7113, 0.1903, 0.7721], ["Sr", 0.5727, 0.35, 0.606], ["O", 0.6553, 0.5923, 0.6053], ["N", 0.0825, 0.2117, 0.4925], ["Sr", 0.6074, 0.1873, 0.3563], ["O", 0.2206, 0.6619, 0.0243], ["Sr", 0.8199, 0.4026, 0.1245], ["O", 0.7723, 0.1253, 0.0545], ["O", 0.9128, 0.3353, 0.2815], ["O", 0.0786, 0.0882, 0.25], ["O", 0.4781, 0.1571, 0.5262], ["O", 0.9743, 0.3268, 0.7182], ["Sr", 0.1173, 0.4072, 0.5656], ["Sr", 0.6881, 0.5291, 0.3852], ["Ti", 0.3438, 0.223, 0.527], ["Sr", 0.5774, 0.6777, 0.7789], ["O", 0.9594, 0.022, 0.0569], ["Sr", 0.8279, 0.7134, 0.5742], ["Ti", 0.9059, 0.1412, 0.9796], ["O", 0.6812, 0.3477, 0.4427], ["N", 0.8058, 0.0125, 0.3711], ["O", 0.6474, 0.5522, 0.9221], ["Ti", 0.2142, 0.7344, 0.1545], ["Sr", 0.2793, 0.2045, 0.8332], ["O", 0.483, 0.4666, 0.773], ["Sr", 0.7848, 0.9201, 0.0515], ["N", 0.6923, 0.3409, 0.8062]]}, "structure_after_r2scan": {"lattice_angstrom": [[12.181, -0.056, -0.689], [-0.056, 11.802, -0.036], [-0.689, -0.036, 11.835]], "sites_fractional": [["O", 0.4632, 0.3484, 0.964], ["O", 0.9352, 0.8743, 0.7177], ["Ti", 0.1552, 0.0866, 0.6012], ["O", 0.5039, 0.269, 0.2707], ["Sr", 0.8112, 0.4398, 0.6711], ["Ti", 0.5235, 0.3646, 0.1454], ["N", 0.0052, 0.0971, 0.6588], ["Sr", 0.8163, 0.1712, 0.2107], ["O", 0.8755, 0.6448, 0.7705], ["N", 0.8318, 0.1513, 0.8038], ["Sr", 0.0095, 0.9073, 0.3388], ["O", 0.1176, 0.7508, 0.4383], ["Ti", 0.566, 0.4105, 0.8692], ["Ti", 0.9692, 0.7641, 0.8255], ["N", 0.2863, 0.6502, 0.2853], ["Sr", 0.0372, 0.3569, 0.1891], ["Sr", 0.0675, 0.5131, 0.8665], ["Sr", 0.5322, 0.7196, 0.526], ["N", 0.277, 0.2208, 0.3478], ["Sr", 0.6362, 0.6823, 0.0897], ["Ti", 0.1402, 0.162, 0.3857], ["Ti", 0.9744, 0.2056, 0.7656], ["Ti", 0.3956, 0.1565, 0.2774], ["Sr", 0.4552, 0.0029, 0.5662], ["O", 0.9786, 0.5125, 0.0455], ["O", 0.5273, 0.8389, 0.7128], ["O", 0.9091, 0.5223, 0.5142], ["O", 0.6562, 0.8558, 0.2109], ["N", 0.5869, 0.501, 0.1882], ["N", 0.0631, 0.1332, 0.8829], ["Ti", 0.4519, 0.573, 0.2348], ["N", 0.3368, 0.3822, 0.5932], ["O", 0.8994, 0.2647, 0.0446], ["Sr", 0.9259, 0.3101, 0.4489], ["N", 0.2448, 0.4631, 0.7903], ["O", 0.098, 0.4421, 0.369], ["O", 0.5783, 0.0581, 0.8297], ["O", 0.2445, 0.8556, 0.1241], ["O", 0.6538, 0.8195, 0.928], ["N", 0.149, 0.0204, 0.4619], ["Ti", 0.2587, 0.7071, 0.4289], ["Sr", 0.3603, 0.5453, 0.9698], ["Sr", 0.5383, 0.1287, 0.0124], ["Sr", 0.2006, 0.783, 0.6425], ["O", 0.0526, 0.7256, 0.1889], ["O", 0.3371, 0.6768, 0.7794], ["O", 0.0934, 0.7007, 0.7883], ["Ti", 0.3343, 0.5369, 0.7036], ["O", 0.654, 0.101, 0.6225], ["Sr", 0.9792, 0.6032, 0.3487], ["Sr", 0.1432, 0.0321, 0.0655], ["O", 0.362, 0.1038, 0.1325], ["O", 0.6821, 0.8472, 0.4908], ["O", 0.467, 0.0356, 0.3447], ["Ti", 0.056, 0.9923, 0.7905], ["O", 0.8301, 0.6373, 0.1571], ["O", 0.6418, 0.2834, 0.1081], ["O", 0.0709, 0.8915, 0.9112], ["Sr", 0.8211, 0.0055, 0.5952], ["Sr", 0.2923, 0.4427, 0.3668], ["O", 0.4958, 0.5589, 0.3894], ["O", 0.4415, 0.9189, 0.9492], ["O", 0.4482, 0.6881, 0.1287], ["Sr", 0.4428, 0.8957, 0.1817], ["O", 0.9065, 0.7539, 0.9695], ["O", 0.1847, 0.9649, 0.7335], ["Ti", 0.7389, 0.8802, 0.3547], ["O", 0.3513, 0.8161, 0.4901], ["Sr", 0.259, 0.8113, 0.9127], ["Ti", 0.947, 0.6553, 0.0829], ["O", 0.3763, 0.4495, 0.1677], ["Ti", 0.5457, 0.904, 0.8514], ["O", 0.2685, 0.6001, 0.5501], ["O", 0.3127, 0.1302, 0.6487], ["O", 0.8608, 0.7835, 0.3765], ["Ti", 0.6759, 0.158, 0.7634], ["Sr", 0.5458, 0.3982, 0.5828], ["O", 0.6744, 0.587, 0.6], ["N", 0.1416, 0.2317, 0.5277], ["Sr", 0.6327, 0.1664, 0.4235], ["O", 0.1992, 0.6364, 0.025], ["Sr", 0.7828, 0.4292, 0.083], ["O", 0.7434, 0.0872, 0.0157], ["O", 0.8557, 0.3819, 0.2724], ["O", 0.013, 0.1799, 0.2909], ["O", 0.4678, 0.2125, 0.5097], ["O", 0.9932, 0.3582, 0.7276], ["Sr", 0.1176, 0.442, 0.5807], ["Sr", 0.7119, 0.4916, 0.3791], ["Ti", 0.3252, 0.2419, 0.5319], ["Sr", 0.6701, 0.6652, 0.7917], ["O", 0.9491, 0.0302, 0.0785], ["Sr", 0.839, 0.7053, 0.5688], ["Ti", 0.8779, 0.1321, 0.9741], ["O", 0.7289, 0.3336, 0.5001], ["N", 0.7966, 0.0241, 0.369], ["O", 0.6562, 0.5224, 0.9358], ["Ti", 0.2019, 0.7132, 0.1574], ["Sr", 0.3047, 0.2705, 0.7997], ["O", 0.4857, 0.5001, 0.7645], ["Sr", 0.7973, 0.8969, 0.0685], ["N", 0.6334, 0.3122, 0.7788]]}, "run_times": ["r²SCAN and HSE06 on the channel's crystal in our DFT code (8 atoms): 8 s on 16 vCPUs (Intel Xeon).", "melt, quench and vibrations of the glass with PET-MAD, 6 runs (102 atoms): 1,226 to 2,129 s each on 4 vCPUs (AMD EPYC, Intel Xeon).", "r²SCAN relaxation of the glass in our DFT code, 6 runs (102 atoms): 245 to 1,221 s each on 16 vCPUs (Intel Xeon).", "levels of the glass in our DFT code, once with HSE06 and twice with dielectric-dependent PBE0, 6 runs (102 atoms): 461 to 1,799 s each on 16 vCPUs (Intel Xeon).", "melt and quench of the insulator on the channel with PET-MAD, 10 runs (281 atoms): 796 to 1,442 s each on 16 vCPUs (AMD EPYC, Intel Xeon).", "r²SCAN relaxation of the stack in our DFT code, 10 runs (377 atoms): 291 to 972 s each on 16 vCPUs (Intel Xeon)."]}